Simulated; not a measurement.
{"material": "amorphous Ge₄₃Te₅₇", "nominal_atomic_percent": {"Ge": 43.0, "Te": 57.0}, "how_its_cells_were_made": "A learned potential (a NEP) cooled 6 melts of about 100 atoms (starting temperature 1200 K) at 0.7 to 6.3 K/ps, under 0.3 GPa, and another, PET-MAD, annealed them. VASP, in r²SCAN+rVV10 without spin, then relaxed each glass's atoms and volume at 0 K. The melts were cooled under a load, which was chosen to bring six trial glasses near their measured densities. So fast a quench leaves more disorder than a real glass has, and the composition may really crystallise or unmix.", "cell": "Number 3 of 4. One cell's values scatter about the glass's.", "atoms_in_the_cell": {"Ge": 43, "Te": 57}, "structure": {"method": "A learned potential's quench, last relaxed in r²SCAN+rVV10 by our DFT code.", "cubic_cell_side_angstrom": 14.713, "positions_angstrom": {"Ge": [[4.99, 7.56, 13.99], [5.6, 13.39, 8.63], [4.4, 8.32, 2.69], [2.37, 6.32, 5.66], [7.69, 6.69, 12.0], [4.17, 11.76, 11.75], [9.11, 3.66, 2.14], [10.06, 4.19, 13.09], [7.68, 1.47, 14.13], [0.69, 3.58, 3.37], [14.42, 11.16, 0.56], [10.17, 5.34, 4.03], [7.78, 10.57, 10.51], [9.84, 3.57, 7.94], [9.55, 14.36, 2.0], [11.87, 10.71, 11.39], [12.04, 11.85, 0.11], [3.84, 9.35, 7.94], [10.73, 9.53, 8.14], [1.01, 10.79, 13.13], [13.45, 12.57, 6.06], [5.8, 11.55, 4.91], [2.36, 7.6, 11.65], [8.17, 7.22, 1.67], [4.68, 2.98, 0.55], [6.7, 0.89, 5.83], [11.79, 7.32, 14.13], [7.77, 14.64, 3.72], [8.99, 10.83, 6.64], [2.26, 10.03, 5.99], [3.14, 2.02, 6.84], [7.9, 4.73, 8.94], [13.53, 3.25, 13.19], [1.33, 2.5, 1.19], [4.24, 5.95, 8.73], [2.61, 3.13, 12.07], [13.42, 2.94, 9.72], [12.71, 2.77, 5.78], [0.49, 7.16, 1.1], [7.86, 14.55, 7.77], [8.02, 7.55, 6.02], [13.2, 13.36, 3.63], [5.65, 3.9, 8.22]], "Te": [[10.68, 7.06, 6.24], [7.68, 4.0, 11.44], [2.02, 4.56, 7.67], [12.93, 1.27, 3.36], [0.47, 8.09, 5.51], [5.19, 1.32, 13.16], [11.73, 2.18, 11.6], [2.27, 4.48, 14.45], [6.25, 12.87, 2.61], [9.41, 13.38, 5.92], [13.78, 12.45, 11.82], [5.39, 3.23, 5.66], [10.62, 9.95, 13.6], [4.51, 1.76, 9.24], [7.35, 5.95, 3.85], [1.7, 7.87, 9.02], [14.29, 7.79, 13.32], [8.41, 13.44, 14.5], [2.74, 8.69, 0.51], [0.2, 4.5, 11.27], [8.2, 9.68, 4.37], [11.01, 12.16, 2.61], [12.33, 10.26, 6.03], [9.72, 2.92, 5.42], [13.37, 4.97, 4.2], [6.63, 10.87, 7.99], [11.03, 13.73, 13.3], [10.81, 1.79, 1.08], [4.63, 13.98, 5.96], [4.06, 5.38, 11.46], [0.54, 13.16, 2.01], [4.68, 7.42, 6.11], [6.49, 9.19, 0.97], [6.97, 1.99, 2.09], [12.42, 4.71, 0.33], [12.21, 4.75, 8.19], [0.72, 1.5, 4.99], [4.73, 9.1, 11.69], [1.31, 12.55, 6.25], [3.48, 10.72, 3.68], [7.61, 7.29, 9.3], [2.94, 12.25, 9.48], [2.87, 12.75, 13.72], [2.9, 5.02, 3.48], [7.91, 5.1, 0.1], [3.34, 1.15, 2.08], [9.42, 1.32, 9.26], [12.45, 14.45, 7.63], [6.57, 12.84, 11.48], [10.64, 8.02, 1.93], [12.84, 8.7, 10.05], [0.01, 0.78, 8.93], [0.52, 10.36, 9.7], [10.48, 6.56, 11.85], [13.95, 9.35, 2.34], [14.6, 1.13, 14.23], [10.13, 11.87, 9.76]]}}, "density": {"method": "The volume that VASP's r²SCAN+rVV10 gave after the learned potential's quench.", "known_error": "It was about 4% under the measured density in 32 chalcogenide glasses and films.", "g_per_cm3": 5.42}, "thermal_conductivity": {"method": "Calculated by the harmonic theory of Allen and Feldman, in r²SCAN+rVV10 without spin, by our plane-wave PAW DFT code. That relaxed the cell's atoms again at its volume, to 0.003 eV/Å, and found its force constants by perturbation theory, at 300 eV and Γ. They were interpolated to 4×4×4 wavevectors. The long-ranged forces of the Born charges are left out in this cell, where the filled and empty levels at that k-point, which may be a defect's, lie within 0.5 eV, and the levels there are smeared by 0.05 eV. A mode's diffusivity sums its couplings to the others by the heat flux, and we gave that sum's delta function a Gaussian's standard deviation of 0.31 meV, which is four spacings of the lower half of the modes. The modes have Bose–Einstein statistics, and the structure is frozen at every temperature. Anharmonicity, the long free paths of sound waves, any electrons' heat and a film's interfaces are left out.", "known_error": "It usually reads low, and it failed its check on changes. For about 35 chalcogenide glasses and films at room temperature, it gave a median of about 0.75 of the measured value, and 0.6 to 1.15 for eight in ten. Most bulk selenides read about 0.7, as did Ge₂Sb₂Te₅, the best-measured film, while one laboratory's films and two Te-rich glasses mostly read high. It followed the changes among bulk Ge–Ga–Se glasses, but among like tellurides it did worse than assuming none. Other temperatures are unchecked, and many such glasses soften or crystallise below 600 K.", "at_300_k_w_per_m_k": 0.156, "along_x_y_and_z_at_300_k_w_per_m_k": [0.163, 0.138, 0.166], "by_temperature_w_per_m_k": {"100 K": 0.145, "150 K": 0.151, "200 K": 0.154, "250 K": 0.155, "300 K": 0.156, "400 K": 0.156, "500 K": 0.157, "600 K": 0.157}}, "notes_on_the_results": {"remarks": ["3 of the 6 melts showed Bragg peaks at first, and ended amorphous only when cooled again, faster.", "2 of the 6 melts ended with crystallites or stacked layers, and are left out."]}, "run_times": ["r²SCAN+rVV10 relaxation, perturbation theory and Allen–Feldman sums in our DFT code (100 atoms): 1,053 s on 16 vCPUs (AMD EPYC)."]}